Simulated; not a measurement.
{"formula": "SrAlI", "space_group": "R3m", "property": "relaxed structure and formation energy", "method": {"name": "r²SCAN+rVV10", "program": "dft", "known_error": "On layered crystals in our tests, it missed measured formation enthalpies by 0.08 eV per atom and volumes by 1.9% on average. Its competing phases and elements may have used any of our builds. Put on one zero, their energies agreed within 0.13 meV per atom in nine of ten, but about one magnetic run in fifty ended in another state."}, "notes": ["A learned potential took the relaxation's first steps, and DFT finished it. No distortion of lower symmetry was looked for, except any that an order of spins or orbitals brings, so the crystal may be unstable against one.", "The values with spin–orbit coupling rest on a further run, with no atom moved. All the others leave it out.", "The hull is built from a list of measured and predicted phases of these elements, in the same method. Most of those were relaxed by a learned potential and then loosely by DFT, which in a few left the potential's cell as it was.", "A label such as Sr1 counts that element's sites, in the structure's order.", "The formation energy is relative to fcc Sr (ferromagnetic in r²SCAN+rVV10, unlike the real metal; the moments lower that metal by about 8 meV per Sr atom), fcc Al and solid I₂.", "Our list of phases has no other structure of this formula, so none was compared."], "caution": "Some of these results are doubtful; see the notes after them.", "values": {"formation_energy_eV_per_atom": -1.061, "energy_above_hull_meV_per_atom": 73, "cohesive_energy_eV_per_atom": 3.44, "band_gap_eV": 0.0, "states_at_fermi_level_per_eV_per_atom": 0.15, "unenhanced_sommerfeld_coefficient_mJ_per_K2_per_mol_of_atoms": 0.36, "density_g_per_cm3": 3.72, "volume_Å3_per_atom": 35.95, "magnetic_order": "none", "formation_energy_with_spin_orbit_eV_per_atom": -1.052, "band_gap_with_spin_orbit_eV": 0.0, "states_at_fermi_level_with_spin_orbit_per_eV_per_atom": 0.15, "dimensions_of_bonding": 2, "is_polar": true, "nearest_neighbours_Å": {"Al–Al": 2.63, "Sr–I": 3.26}, "neighbours": {"Sr1": "3 I at 3.26 Å [SrI₃, with angles of 89°]", "Sr2": "3 I at 3.26 Å [SrI₃, with angles of 89°]", "Al1": "3 Al at 2.63 Å [trigonal plane]", "Al2": "3 Al at 2.63 Å [trigonal plane]", "I1": "3 Sr at 3.26 Å [ISr₃ trigonal pyramid]", "I2": "3 Sr at 3.26 Å [ISr₃ trigonal pyramid]"}, "shortest_distances_of_other_pairs_Å": {"Sr–Al": 3.56}, "lowest_mixture_of_other_formulas": [{"formula": "Sr2Al2I", "space_group": "P6_3/mmc", "share_of_atoms": 0.417, "formation_energy_eV_per_atom": -0.842, "structure_is_from": "OQMD"}, {"formula": "SrI2", "space_group": "Pnma", "share_of_atoms": 0.375, "formation_energy_eV_per_atom": -1.944, "structure_is_from": "the Materials Project"}, {"formula": "SrAl4", "space_group": "I4/mmm", "share_of_atoms": 0.208, "formation_energy_eV_per_atom": -0.26, "structure_is_from": "the Materials Project"}], "energy_above_that_mixture_meV_per_atom": 73}, "structure": {"cell": {"a": 4.547, "c": 36.133}, "sites": [["Sr", "3a", 0, 0, 0], ["Sr", "3a", 0, 0, 0.133], ["Al", "3a", 0, 0, 0.3998], ["Al", "3a", 0, 0, 0.7331], ["I", "3a", 0, 0, 0.28], ["I", "3a", 0, 0, 0.5196]], "relaxed_in": "r²SCAN+rVV10", "before_relaxation": {"source": "a calculated one from the Alexandria database", "space_group": "Cm", "cell": {"a": 7.933, "b": 4.58, "c": 13.077, "beta": 102.38}, "sites": [["Sr", "2a", 0, 0, 0], ["Sr", "2a", 0.1332, 0, 0.3765], ["Al", "2a", 0.4001, 0, 0.1884], ["Al", "2a", 0.7335, 0, 0.1884], ["I", "2a", 0.2796, 0, 0.8484], ["I", "2a", 0.52, 0, 0.528]]}}, "notes_on_the_results": {"notes": ["The states at the Fermi level are averaged over about 0.1 eV. Its bands overlap so little that this average may be what gives it most of them, so they and the Sommerfeld coefficient are only rough.", "The crystal's relaxation began in space group Cm with 6 atoms in the primitive cell, and ended within 0.03 Å of the higher symmetry of space group R3m.", "Through its 3 I, each Sr shares corners with 6 Sr (Sr–I–Sr 89°). That count leaves out Al.", "The strongest bonds, judged by their lengths, form layers, and the shortest contact between those is Sr–Al at 3.56 Å.", "No moments survive from a start with parallel spins.", "It has no gap, as the valence and conduction bands overlap, by at least 0.20 eV.", "With spin–orbit coupling it has no gap, as the valence and conduction bands overlap by at least 0.23 eV. Without it there is none, as they overlap by at least 0.20 eV. The two overlaps come from different k-points, so a change in them needn't all be the coupling's.", "Its bands, in r²SCAN+rVV10, touch or overlap only slightly, and that functional can close a real gap."]}, "run_times": {"relaxation_and_ground_state": ["The learned potential PET-MAD, first guess at the structure, which DFT may not use (6 atoms): 11 s on 4 vCPUs (AMD EPYC).", "r²SCAN+rVV10 single point, 2 runs (6 atoms): 10 s (42 k-points, spin-polarised) and 22 s (192 k-points, light settings) on 4 vCPUs (Intel Xeon).", "r²SCAN+rVV10 single point (6 atoms, 192 k-points, spin-polarised, light settings): 14 s on 16 vCPUs (Intel Xeon).", "r²SCAN+rVV10 relaxation, 2 runs (6 atoms): 15 s (484 k-points, 5 steps) and 21 s (192 k-points, 7 steps) on 16 vCPUs.", "r²SCAN+rVV10 single point with band energies (6 atoms, 225 k-points, bands at 338 k-points): 15 s on 16 vCPUs (Intel Xeon).", "r²SCAN+rVV10 single point with band energies (6 atoms, 225 k-points, bands at 28 k-points): 21 s on 4 vCPUs (Intel Xeon).", "r²SCAN+rVV10 single point with density of states (6 atoms, 98 k-points, 784-point k-mesh for the density of states): 8 s on 16 vCPUs (Intel Xeon).", "r²SCAN+rVV10+SOC single point with density of states (6 atoms, 98 k-points, 784-point k-mesh for the density of states): 27 s on 16 vCPUs (Intel Xeon).", "r²SCAN+rVV10+SOC single point with band energies (6 atoms, 98 k-points, bands at 13 k-points): 24 s on 16 vCPUs (Intel Xeon).", "Together these used 37 vCPU-minutes."]}}